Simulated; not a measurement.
{"formula": "Y5In", "space_group": "Cmmm", "property": "magnetic ground state among collinear orders", "method": {"name": "r²SCAN", "program": "dft", "known_error": "On metals with no moment on V to Ni or in an f shell in our tests, it told rightly whether a magnet has a net moment or is an antiferromagnet in 4 of 7, gave moments to 7 of 18 that have no magnetic order, and made weak magnets' moments several times too large. Its competing phases and elements may have used any of our builds. Put on one zero, their energies agreed within 0.13 meV per atom in nine of ten, but about one magnetic run in fifty ended in another state."}, "notes": ["The moments are spins alone, and a site's is that within a sphere whose radius is about 0.4 of its atom's shortest bond.", "A label such as Y1 counts that element's sites, in the structure's order."], "caution": "Some of these results are doubtful; see the notes after them.", "structure": {"cell": {"a": 4.921, "b": 15.228, "c": 4.895}, "sites": [["Y", "2a", 0, 0, 0], ["Y", "4i", 0, 0.3332, 0], ["Y", "4j", 0, 0.1586, 0.5], ["In", "2c", 0.5, 0, 0.5]], "relaxed_in": "r²SCAN", "starting_structure": "a calculated one from the Alexandria database"}, "values": {"magnetic_order": "antiferromagnetic", "kind_of_order_is_decided_in_this_method": false, "net_moment_μB_per_formula_unit": 0.0, "site_moments_μB": {"Y1": [0.31, -0.31], "Y2": [0.31, -0.31]}, "list_of_orders": [{"order": "the ground state's order (spins opposed in none of the Y2–Y2 pairs at 3.47 Å, none of the Y1–Y2 pairs at 3.55 Å and half of the Y1–Y1 pairs at 4.93 Å)", "energy_meV_per_magnetic_atom": -2.1}, {"order": "parallel spins", "energy_meV_per_magnetic_atom": 0}, {"order": "parallel spins (0.2 μB on only 2/5 of the Y)", "energy_meV_per_magnetic_atom": 0.1}]}, "ground_state": {"method": "r²SCAN", "program": "dft", "energy_above_hull_meV_per_atom": 66}, "notes_on_the_results": {"notes": ["By their coarse meshes of k-points, the list's energies can be several meV off.", "The magnetic order is undecided, since the lowest states are too close to rank with confidence. One of them has a net moment of 0.8 μB per formula unit, and the values are for another. Spins are parallel out to 3.54 Å, and opposed in all of the Y1–Y1 pairs at 4.90 Å and in all of the Y2–Y2 pairs at 4.90 Å. The spins form alternating (001) layers, 4.9 Å apart. DFT often gives a metal weak moments that the real one lacks, so this one's may not be real.", "This is the lowest state found from 14 collinear starts. The list's distances and energies, per magnetic atom, are from rougher runs with fewer k-points, on the structure relaxed from parallel spins. With the two compared states relaxed and with the full k-points, this state lies 1.9 meV per magnetic atom below parallel spins. The list leaves out further states, from +2.3 up. The atoms that count as magnetic here are 3/5 of the Y."]}}